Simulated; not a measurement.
{"formula": "Rh2O3", "space_group": "Pbcn", "property": "point defect", "of": {"defect": "S on O's site", "site": ["O", "8d", 0.1512, 0.1062, 0.3872]}, "method": {"name": "r²SCAN supercell at one k-point, searched from several starting structures in PBEsol, corrected for its size, and set against HSE06's band edges", "program": "VASP 6.6.1, with our DFT code for the band edges and the permittivity, and pydefect 0.10.1 for the correction"}, "notes": ["O₂ is taken as no richer than at 1000 K and 1 bar, and all else is at 0 K.", "An electron that might trap itself beside it wasn't sought. Only the nearest neighbours are listed, so longer bonds may be left out. In such a compound of Rh, HSE06's gap may be too wide as well as too narrow, and the levels' depths err with it. The edges' error also passes into the formation energies of charged states, and of those with a shallow or localised carrier.", "The remaining notes are on the crystal's structure and ground state.", "The measured crystal that matches it was made under high pressure, and may be only metastable at normal pressure."], "caution": "The crystal's structure or ground state is in some doubt; see the notes after the results.", "values": {"host_band_gap_eV": 2.54, "stable_charges": [0], "transition_levels": [], "formation_energy_with_fermi_level_at_valence_band_top_eV": {"0": 1.13}, "formation_energy_with_fermi_level_in_mid_gap_eV": 1.13, "growth_for_these_energies": {"favours_the_defect": "most", "chemical_potentials_from_elements_at_0_K_eV": {"S": -1.05, "O": -1.42}, "in_equilibrium_with": ["solid Rh₁₇S₁₅ from the Materials Project", "solid Rh₂(SO₄)₃ from OQMD"]}}, "structure": {"cell": {"a": 7.265, "b": 5.183, "c": 5.389}, "sites": [["Rh", "8d", 0.1063, 0.2497, 0.0308], ["O", "4c", 0, 0.5511, 0.25], ["O", "8d", 0.1512, 0.1062, 0.3872]], "relaxed_in": "r²SCAN", "starting_structure": "a measured one from the Crystallography Open Database"}, "ground_state": {"method": "r²SCAN", "program": "our DFT code", "energy_above_hull_meV_per_atom": 0, "magnetic_order": "none"}, "notes_on_the_results": {"notes": ["Charges from +2 to −2 were calculated, in a supercell of 80 atoms whose images lie 10.4 Å apart. There, at one mean-value k-point, away from Γ, VASP relaxed 16 defect structures with PBEsol, and then, with r²SCAN, the best at each charge that the defect held. A relaxation stops, often at its first step in the second functional, once it is predicted to gain under 4 meV more in the first or 8 meV in the second, and that gain is counted. One that runs out of steps may have up to 50 meV left. The size correction (after Kumagai and Oba) uses a static permittivity of 15.7 to 18.1 by axis. Of two sites it is on the one that is lowest at a charge of 0, by 0.37 eV in PBEsol. Its other charges were started only there, and on another site its levels may differ.", "Aligned by the mean electrostatic potential, HSE06's valence-band top lies 1.01 eV below r²SCAN's, and its conduction-band bottom 0.59 eV above r²SCAN's, whose gap is 0.94 eV with the supercell's settings. Unless it is said below, a deep level stays put while those edges move, so its depth changes by that edge's shift.", "The defect is neutral at every Fermi level, with no level in the gap.", "At a charge of 0, it has 4 Rh at 2.13 to 2.17 Å, where O had 4 Rh at 2.03 to 2.09 Å.", "The remaining notes are on the crystal's structure and ground state.", "In our tests on compounds of Rh, Ir, Pd, Pt or Au with oxygen or a halogen, so narrow a gap in r²SCAN was typically 45 to 65% narrower than HSE06's, which may itself be too wide."], "on_the_method": {"known_error": "This sort of defect wasn't checked systematically, but donors' levels deeper than 0.1 eV were 0.4 eV from measured ones on average, and anion vacancies' 0.6 eV; formation energies were 0.5 eV off for Schottky and Frenkel pairs, nearly all in halides, and a like calculation of neutral oxygen vacancies was 0.8 eV off."}}, "run_times": {"this_property": ["Our DFT code, r²SCAN single point (20 atoms, 54 k-points): 7 s on 4 vCPUs (AMD EPYC).", "Our DFT code, HSE06 single point with band energies (20 atoms, 90 k-points, bands at 4 k-points): 3.0 min on 16 vCPUs (AMD EPYC).", "Our DFT code, r²SCAN single point with band energies (20 atoms, 96 k-points, bands at 4 k-points): 13 s on 4 vCPUs (AMD EPYC).", "Our DFT code, r²SCAN DFPT Γ-point phonons, permittivity and Born charges with their ground state (20 atoms, 120 k-points, further k-points of its own for the field's response): 73 s on 16 vCPUs (AMD EPYC).", "pydefect, finite-size charge corrections, 12 runs: 2 s each on 4 vCPUs (AMD EPYC), summing to 24 s.", "Its runs, timed or not, include those on the perfect crystal, and any on an element, but not those behind its hull of competing phases."]}}